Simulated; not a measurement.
{"formula": "EuAuIn", "space_group": "Pnma", "property": "vacancy", "of": {"defect": "Eu vacancy", "charge": 0}, "method": {"name": "r²SCAN supercell, relaxed in a fixed cell", "program": "dft", "known_error": "In 25 pure metals the vacancy's energy was 0.3 eV from the measured one on average and up to 1.1 eV off; no alloy or metallic compound was checked, and of magnetic compounds only two oxides, whose O vacancies were 0.3 and 0.9 eV too high."}, "notes": ["It is in an antiferromagnetic supercell of 48 atoms that repeats every 11.3 Å.", "Without a U, a semilocal functional misjudges the 4f shell of Eu. So a vacancy that changes the number of 4f electrons may be 1 eV or more off, and in an oxide one that adds to them is probably too cheap.", "In the compound the chemical potential of Eu is at most its element's, and wherever it is lower, the vacancy costs less by as much.", "The values leave out spin–orbit coupling.", "The remaining notes are on the crystal's structure and ground state.", "r²SCAN puts Eu's filled 4f levels too high, which narrows the gap of a compound of divalent Eu or closes it, and its volume can be 5% too small.", "r²SCAN can choose the wrong magnetic order in a metal."], "caution": "The crystal's structure or ground state is in some doubt; see the notes after the results.", "structure": {"cell": {"a": 7.581, "b": 4.747, "c": 8.362}, "sites": [["Eu", "4c", 0.0221, 0.25, 0.1888], ["Au", "4c", 0.2796, 0.25, 0.8904], ["In", "4c", 0.1636, 0.25, 0.5693]], "relaxed_in": "r²SCAN", "starting_structure": "a measured one from the Crystallography Open Database"}, "values": {"formation_energy_with_its_atom_put_in_its_element_eV": 2.44, "the_same_with_no_atom_moved_eV": 2.69, "element_as": "distorted bcc Eu (space group Cmme, antiferromagnetic in r²SCAN)", "change_of_net_moment_muB": 7.1}, "ground_state": {"method": "r²SCAN", "program": "dft", "energy_above_hull_meV_per_atom": 0, "magnetic_order": "antiferromagnetic", "kind_of_order_is_decided_in_this_method": false}, "notes_on_the_results": {"notes": ["Relaxing moves the nearest atoms: 5 Au by 0.07 Å outwards on average; 6 In by up to 0.21 Å inwards.", "A learned potential (PET-OMat) gave DFT its first guess, and found no other low minimum by pushing the atoms around this vacancy.", "The remaining notes are on the crystal's structure and ground state.", "The magnetic order is undecided, since the lowest states are too close to rank with confidence.", "In its magnetic order, a distortion strains the crystal by up to 0.2%, which is averaged out in the structure that is given.", "Spin–orbit coupling takes the ground state's density of states at the Fermi level from 0.60 to 0.88 per eV per atom. So large a change may come from a sharp peak, and is then unreliable."]}, "run_times": {"this_property": ["The learned potential PET-OMat, relaxations of a supercell with a vacancy (47 atoms, 1 defect position): 20 s on 16 vCPUs (AMD EPYC).", "r²SCAN relaxation in a fixed cell, 2 runs (16 k-points, spin-polarised, 4 steps): 2.6 min (47 atoms) and 3.0 min (48 atoms) on 16 vCPUs (AMD EPYC).", "r²SCAN single point, 4 runs (spin-polarised): from 18 s (24 atoms, 32 k-points) to 11 min (47 atoms, 5×5×5 k-mesh) on 16 vCPUs (AMD EPYC), summing to 15 min.", "Together these used 5.5 vCPU-hours.", "Its runs, timed or not, include those on the perfect crystal, but not any shared ones behind its element's energy."]}}